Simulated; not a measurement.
{"formula": "RbKGeSe2S", "space_group": "C2/m", "property": "electric field gradients and quadrupole couplings", "method": {"name": "r²SCAN+rVV10", "program": "dft", "known_error": "In our tests on 74 crystals, 83 quadrupole couplings of various elements lay typically 10% from the measured ones, and within 25% four times in five, though small ones can be far off."}, "notes": ["The gradients are for atoms at rest. Vzz is the tensor's principal value of largest size. A coupling is the size of eQVzz/h, for the isotope's tabulated quadrupole moment Q (Stone, IAEA, INDC(NDS)-0833, 2021). A site's number counts its element's sites in the structure's order.", "The remaining notes are on the crystal's structure and ground state.", "The gap in r²SCAN+rVV10 is typically 20 to 30% too narrow, by our tests."], "caution": "Some of these results are doubtful; see the notes after them.", "structure": {"cell": {"a": 13.356, "b": 6.96, "c": 9.724, "beta": 125.2}, "sites": [["Rb", "4i", 0.1971, 0, 0.8295], ["K", "4i", 0.4186, 0, 0.6267], ["Ge", "4i", 0.1274, 0, 0.1939], ["Se", "4g", 0, 0.2562, 0], ["Se", "4i", 0.118, 0, 0.4222], ["S", "4i", 0.3048, 0, 0.2357]], "relaxed_in": "r²SCAN+rVV10", "starting_structure": "a calculated one from the Open Quantum Materials Database"}, "values": {"sites": {"Rb": {"Vzz_1e21_V_per_m2": 2.62, "asymmetry": 0.77, "isotope": "87Rb", "quadrupole_coupling_size_MHz": 8.46, "highest_NQR_line_MHz": 4.63}, "K": {"Vzz_1e21_V_per_m2": 0.85, "asymmetry": 0.92, "Vzz_axis": "at 57° to its shortest bond (to S)", "isotope": "39K", "quadrupole_coupling_size_MHz": 1.24, "highest_NQR_line_MHz": 0.701}, "Ge": {"Vzz_1e21_V_per_m2": -8.96, "asymmetry": 0.72, "isotope": "73Ge", "quadrupole_coupling_size_MHz": 42.4, "highest_NQR_line_MHz": 6.77}, "Se1": {"Vzz_1e21_V_per_m2": -32.5, "asymmetry": 0.47}, "Se2": {"Vzz_1e21_V_per_m2": 40.4, "asymmetry": 0.1}, "S": {"Vzz_1e21_V_per_m2": 16.4, "asymmetry": 0.13, "isotope": "33S", "quadrupole_coupling_size_MHz": 27.5, "highest_NQR_line_MHz": 13.8}}}, "ground_state": {"method": "r²SCAN+rVV10", "program": "dft", "energy_above_hull_meV_per_atom": 2, "magnetic_order": "none"}, "notes_on_the_results": {"notes": ["Where the asymmetry is near 1, Vzz's sign and axis say little."]}, "run_times": {"this_property": ["r²SCAN+rVV10 single point with electric field gradients (12 atoms, 108 k-points): 20 s on 16 vCPUs (Intel Xeon)."]}}